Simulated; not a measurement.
{"material": "amorphous Si₈₈Sr₇Ge₅ oxide", "family": "silicate glasses and oxynitrides", "design": {"base": "Si", "second": "Ge", "second_percent": 5, "third": "Sr", "third_percent": 7, "fourth": null, "fourth_percent": 0, "nitrogen": 0}, "nominal_atomic_percent": {"Ge": 1.71, "O": 65.87, "Si": 30.03, "Sr": 2.39}, "method": "One cell of this glass, which learned potentials quenched from the melt and DFT then relaxed. One cell's values scatter about the glass's. Springs kept the hot anions from pairing. So fast a quench leaves more disorder than a real glass has, and the composition may really crystallise or unmix. VASP then calculated the cells in r²SCAN+rVV10 at one k-point, without spin. A cell counts as relaxed if no force is over 0.15 eV/Å. A learned potential proposes how the ions follow a strain or a field, and directions in which it slides are pinned. That can leave one cell's modulus a fifth too high. The moduli are Voigt's averages, an upper bound. Neighbours are counted within 1.32 times the cation's usual distance to its three nearest anions, and their means are over the cations. The mean bond length averages each kind of bond's median. The formation energy is from the elements' crystals and molecules, whose runs had their own cutoff and k-meshes, with no correction. The electrons' responses are plain r²SCAN's. The spectrum is of independent electrons on a finer mesh, with the empty bands raised by HSE06's shift. Tauc's line is fitted where α is 30,000 to 200,000 per cm, and no gap is given where it ends well below the cells' lowest transitions. The index is at 633 nm, from ε∞ in a finite field, with that spectrum's dispersion.", "check_against_measurements": {"summary": "Against measurements on dense films and bulk glasses of oxides and oxynitrides, this method's mean error, and its root-mean-square error in a change, were: density 1% low and 5% (45 cases); Young's modulus 18% low and 21% (29 cases); index 1% high and 3% (34 cases); dielectric constant κ 3% low and 37% (76 cases); Tauc gap 13% low and 23% (31 cases, and 1 with no value). Over amorphous materials of all sorts, they were 1% high and 2% for 50 bond lengths, and 1% high and 13% for 53 coordination numbers. No formation energy or thermal conductivity was compared.", "properties": {"density": {"bar": "met", "least_change_taken_as_resolved": "12%"}, "Young's modulus": {"bar": "missed, with an error in a change of 21% (23% among films), against a bar of 11% and 64% for predicting no change", "least_change_taken_as_resolved": "26%"}, "refractive index": {"bar": "missed, with an error in a change of 4.1% among films, against a bar of 3.5% and 19% for predicting no change", "least_change_taken_as_resolved": "7%"}, "dielectric constant κ": {"bar": "missed, with an error in a change of 37% (45% among films), against a bar of 15% and 90% for predicting no change", "least_change_taken_as_resolved": "45%"}, "Tauc gap": {"bar": "missed, with an error in a change of 23%, against a bar of 9% and 39% for predicting no change", "least_change_taken_as_resolved": "26%"}, "mean bond length": {"bar": "missed, with an error in a change of 2.7% among films, against a bar of 2% and 22% for predicting no change", "least_change_taken_as_resolved": "4%"}, "mean coordination number": {"bar": "missed, with an error in a change of 13% (15% among films), against a bar of 10% and 69% for predicting no change", "least_change_taken_as_resolved": "17%"}}}, "atoms_in_the_cell": {"Ge": 2, "O": 66, "Si": 30, "Sr": 2}, "density_g_per_cm3": 2.418, "youngs_modulus_gpa": 66.574, "mean_coordination": 4.059, "mean_bond_length_angstrom": 1.691, "formation_energy_ev_per_atom": -2.924, "bulk_modulus_gpa": 33.473, "shear_modulus_gpa": 28.486, "failures": [], "structure_from_the_learned_potential": {"cubic_cell_side_angstrom": 11.579, "positions_angstrom": {"Ge": [[2.363, 10.434, 7.884], [11.479, 5.738, 10.538]], "O": [[5.715, 8.646, 6.274], [8.741, 3.167, 8.462], [4.683, 0.079, 10.199], [11.121, 1.58, 7.871], [9.144, 1.792, 0.78], [3.944, 10.356, 7.148], [9.508, 9.872, 2.95], [7.206, 2.192, 5.7], [6.347, 4.12, 8.931], [8.065, 9.371, 7.296], [0.646, 11.095, 1.919], [7.038, 10.516, 10.308], [10.06, 7.9, 7.935], [7.667, 9.31, 4.701], [8.47, 8.316, 9.968], [2.372, 3.06, 3.982], [1.854, 0.452, 8.331], [11.543, 0.845, 11.387], [6.181, 3.942, 4.14], [2.743, 0.713, 2.889], [2.694, 9.868, 9.486], [9.871, 6.083, 10.005], [9.637, 10.838, 0.487], [6.629, 1.03, 0.265], [8.789, 4.184, 4.943], [7.663, 3.308, 10.92], [6.602, 11.22, 6.155], [3.142, 5.287, 8.422], [5.001, 5.047, 2.161], [0.586, 5.12, 9.037], [2.07, 2.808, 1.38], [6.72, 1.48, 9.287], [8.706, 0.741, 7.282], [4.547, 2.539, 2.484], [7.04, 3.156, 1.858], [1.333, 10.547, 4.358], [0.164, 5.92, 2.944], [3.499, 7.756, 7.47], [2.829, 6.45, 3.139], [2.44, 0.04, 11.497], [4.366, 7.261, 1.113], [9.481, 0.764, 9.862], [6.08, 8.07, 10.834], [1.013, 7.912, 4.516], [1.703, 3.097, 7.955], [10.078, 9.559, 5.644], [0.368, 1.405, 3.708], [0.254, 4.477, 0.164], [4.036, 9.501, 0.001], [10.361, 8.332, 1.017], [7.861, 9.085, 0.871], [8.082, 6.186, 8.22], [3.781, 7.213, 10.082], [10.361, 10.561, 8.112], [2.73, 5.274, 0.819], [1.272, 8.119, 1.885], [0.643, 7.202, 11.047], [0.007, 3.58, 5.188], [8.753, 0.133, 4.747], [3.307, 8.897, 5.109], [2.351, 3.66, 10.419], [1.318, 9.546, 6.76], [5.522, 6.43, 8.202], [1.503, 1.502, 5.991], [0.636, 9.736, 11.384], [6.747, 4.782, 6.462]], "Si": [[7.355, 9.036, 10.897], [1.265, 7.024, 3.139], [7.579, 2.313, 0.583], [2.971, 2.303, 2.669], [9.909, 0.553, 8.307], [6.683, 5.354, 7.956], [7.443, 2.976, 9.329], [9.335, 9.528, 1.376], [9.701, 9.351, 7.238], [1.142, 1.646, 7.547], [4.148, 8.878, 6.483], [6.961, 9.633, 6.129], [7.291, 3.784, 5.302], [9.088, 7.153, 9.047], [7.797, 0.737, 5.958], [5.692, 3.676, 2.651], [4.537, 7.994, 11.29], [6.266, 0.376, 10.379], [0.938, 11.232, 0.342], [1.053, 2.484, 4.772], [3.982, 6.668, 8.572], [9.056, 10.124, 4.467], [0.352, 8.341, 0.587], [3.471, 10.692, 10.659], [1.705, 9.208, 5.172], [2.011, 4.295, 8.973], [1.855, 4.027, 0.342], [3.726, 6.004, 1.872], [1.275, 0.115, 3.256], [9.927, 0.695, 11.418]], "Sr": [[10.356, 4.13, 3.134], [10.192, 4.249, 7.058]]}}, "structure_relaxed_by_dft": {"cubic_cell_side_angstrom": 11.508, "positions_angstrom": {"Ge": [[2.332, 10.352, 7.85], [11.406, 5.671, 10.512]], "O": [[5.655, 8.569, 6.185], [8.682, 3.176, 8.289], [4.662, 0.124, 10.118], [11.047, 1.577, 7.806], [9.14, 1.85, 0.81], [3.9, 10.302, 7.075], [9.51, 9.831, 2.939], [7.126, 2.181, 5.703], [6.291, 4.106, 8.848], [8.014, 9.274, 7.256], [0.607, 11.039, 1.896], [6.981, 10.441, 10.222], [10.043, 7.845, 7.923], [7.655, 9.23, 4.661], [8.441, 8.28, 9.937], [2.423, 3.023, 3.958], [1.834, 0.444, 8.308], [11.503, 0.873, 11.282], [6.123, 3.881, 4.112], [2.732, 0.647, 2.918], [2.707, 9.799, 9.446], [9.795, 6.024, 9.997], [9.579, 10.816, 0.482], [6.646, 1.051, 0.232], [8.748, 4.116, 4.876], [7.69, 3.304, 10.785], [6.54, 11.124, 6.105], [3.147, 5.249, 8.366], [4.938, 5.01, 2.161], [0.593, 5.093, 8.996], [2.055, 2.714, 1.371], [6.694, 1.479, 9.176], [8.635, 0.689, 7.242], [4.552, 2.47, 2.413], [7.01, 3.2, 1.8], [1.213, 10.458, 4.349], [0.101, 5.852, 2.88], [3.447, 7.717, 7.42], [2.758, 6.379, 3.171], [2.456, 0.063, 11.455], [4.276, 7.228, 1.145], [9.398, 0.833, 9.813], [6.058, 7.975, 10.816], [0.913, 7.812, 4.528], [1.709, 3.083, 7.88], [10.044, 9.529, 5.641], [0.364, 1.431, 3.668], [0.224, 4.374, 0.181], [4.064, 9.473, 0.025], [10.289, 8.304, 0.968], [7.797, 9.073, 0.901], [8.052, 6.162, 8.171], [3.743, 7.18, 10.038], [10.296, 10.495, 8.135], [2.669, 5.21, 0.848], [1.247, 8.084, 1.91], [0.67, 7.127, 11.005], [0.06, 3.603, 5.151], [8.688, 0.151, 4.704], [3.217, 8.838, 5.054], [2.347, 3.609, 10.358], [1.259, 9.461, 6.753], [5.501, 6.441, 8.162], [1.511, 1.467, 5.942], [0.661, 9.68, 11.292], [6.719, 4.809, 6.388]], "Si": [[7.306, 8.98, 10.853], [1.195, 6.953, 3.135], [7.577, 2.347, 0.548], [2.982, 2.229, 2.647], [9.839, 0.565, 8.268], [6.647, 5.354, 7.892], [7.415, 2.971, 9.202], [9.286, 9.504, 1.37], [9.658, 9.294, 7.231], [1.138, 1.631, 7.495], [4.092, 8.821, 6.409], [6.918, 9.54, 6.077], [7.246, 3.758, 5.266], [9.05, 7.11, 9.026], [7.725, 0.726, 5.924], [5.655, 3.646, 2.617], [4.505, 7.945, 11.252], [6.25, 0.39, 10.285], [0.946, 11.178, 0.328], [1.085, 2.484, 4.743], [3.954, 6.646, 8.526], [9.031, 10.072, 4.447], [0.36, 8.294, 0.583], [3.478, 10.648, 10.603], [1.609, 9.121, 5.158], [2.013, 4.262, 8.916], [1.83, 3.946, 0.353], [3.655, 5.958, 1.895], [1.232, 0.099, 3.248], [9.888, 0.743, 11.353]], "Sr": [[10.301, 3.978, 3.059], [10.157, 4.338, 6.954]]}}, "run_times": ["melt and quench on the learned potential PET-MAD-S 1.6 (with VASP's single points, to correct its pressure), 6 runs (99 to 100 atoms): 6,653 to 11,837 s each on 4 vCPUs (AMD EPYC).", "r²SCAN+rVV10 relaxation in VASP, 6 runs (99 to 100 atoms): 352 to 4,398 s each on 16 vCPUs (AMD EPYC, Intel Xeon).", "r²SCAN response to a field in VASP, 3 runs (100 atoms): 1,042 to 2,389 s each on 16 vCPUs (AMD EPYC, Intel Xeon).", "r²SCAN response to a field in VASP (again, by damped steps, as the Born charges had missed their sum rule), 3 runs (100 atoms): 1,578 to 3,229 s each on 16 vCPUs (AMD EPYC).", "r²SCAN+rVV10 force constants in VASP, 3 runs (100 atoms): 1,188 to 1,644 s each on 16 vCPUs (AMD EPYC).", "r²SCAN+rVV10 elastic constants in VASP, 5 runs (99 to 100 atoms): 2,691 to 4,018 s each on 16 vCPUs (AMD EPYC).", "HSE06 levels in VASP, 3 runs (100 atoms): 163 to 269 s each on 16 vCPUs (AMD EPYC, Intel Xeon).", "r²SCAN optical spectrum in VASP, 3 runs (100 atoms): 655 to 831 s each on 16 vCPUs (AMD EPYC, Intel Xeon)."]}